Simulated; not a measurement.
{"material": "amorphous SiO₂/largely crystalline HfO₂ with an oxide layer of 75% Al and 25% Te", "family": "dipole layers between amorphous silica and largely crystalline hafnia", "design": {"dopant": "Al", "codopant": "Te", "share": 25}, "added_cations_1e14_per_cm2": {"Al": 5.44, "Te": 1.81}, "method": "Learned potentials made this structure. NEP89 quenched the two films, and PET-MAD relaxed them, and then, with every mass set to 25 u, melted the middle of the stack at 5000 K, held it at 3200 K for 4.5 ps, cooled it to 1400 K in 9 ps and then to 100 K, and relaxed it. r²SCAN at 500 eV (PAW, Γ point, dipole correction) then relaxed it for up to 12 steps, towards 0.12 eV/Å. Atoms tagged 0 stayed where the potentials put them, and those tagged 2 moved as one body. The undoped stacks' and crystalline oxides' values were calculated beforehand in the DFT code, with the same PAW files. A threshold shift is the vacuum step of a blank, which is the same stack with a layer of HfO₂, less this stack's.", "check_against_measurements": "This method missed its check: for six elements, differences between mean shifts were 0.32 V off, where 0.25 was allowed and predicting no change gives 0.44. That supports a large change's direction, and not its size. The other quantities are unchecked. Measured with Al alone, in other stacks: +40 mV for each 10¹⁴/cm² (Suarez-Segovia et al., IEEE Electron Device Letters), and +0.12 V for 0.56 nm of its oxide (Zheng et al., IEEE Transactions on Electron Devices, 2022). No measured shift was compared for Te.", "limits": "There is no silicon channel, gate metal or fixed charge, and the layer was put at the interface by hand. The potentials have no explicit long-range electrostatics. PET-MAD's energies favour large dipoles more than r²SCAN's do, so it probably exaggerates differences between layers. The slab's free faces can set its gap. The melt's height is fixed by an assumed volume for each oxide, which the added thickness mostly repeats.", "note": "This is one small glass. Its step scatters from glass to glass by 0.6 to 1.2 V, depending on the layer, so only the mean of many is a prediction. A state's shares are as the DFT code divides it among the atoms, and another division would give other shares.", "zero_of_the_shifts": "The blank only adds HfO₂ to HfO₂, which should shift nothing, yet its vacuum step lies 0.26 ± 0.05 V from that of the stack with no layer, for an unknown cause. So the zero of these shifts is unsure by about that much, and those from the blank were mostly more negative than the measured ones. This layer's mean shift is negative from the blank and positive from the stack with no layer, so the calculation doesn't show which way it moves a threshold.", "threshold_shift_of_all_cells_V": {"mean": -0.056, "standard_error": 0.079, "cells": 127, "mean_from_the_stack_with_no_layer": 0.21}, "r2SCAN": {"vacuum_step_hafnia_less_silica_eV": -0.726, "slab_gap_eV": 3.854, "highest_filled_state_shares": {"Si": 0.0, "O": 0.94, "Hf": 0.03, "Te": 0.0, "Al": 0.03}, "lowest_empty_state_shares": {"Si": 0.05, "O": 0.45, "Hf": 0.01, "Te": 0.47, "Al": 0.02}, "threshold_shift_V": -0.875, "largest_force_left_eV_per_angstrom": 0.092, "dopants": {"Al": {"effective_coordination_number": 3.97, "oxygen_bond_angstrom": 1.776, "share_of_its_oxygens_on_Si": 0.22, "share_of_its_oxygens_on_Hf": 0.56}, "Te": {"effective_coordination_number": 3.07, "oxygen_bond_angstrom": 1.908, "share_of_its_oxygens_on_Si": 0.5, "share_of_its_oxygens_on_Hf": 0.17}}, "Si_O_Si_bridges": 44, "oxygens_on_one_Si": 8, "O_O_bonds": 0}, "structure_from_the_learned_potentials": {"cell_angstrom": [10.5, 10.5, 29.0], "elements": "Si Si Si Si O Si O O O O O O O O Si O Si O O O O Si Si O Si O Si Si O Si O Si O O Si O O Si Si O Si O O O Si O Si O O O O O O O O Si O O O Si O O O O O O Si O O O Si O O O O Hf Hf Hf O O Hf O Hf O Hf O O Hf O O Hf Hf O O Hf Hf O O Hf Hf O O O O Hf O O Hf O Hf O O Hf O O O O O O O Hf O O O O Hf Hf O O O O O Hf Hf O O O O O O O O Hf Hf O O O O Te Al O O O Al O Al Al O O O Al Te O Al O", "tags": "101101010100101010011001100100000010100100011100110111110010110101011110122222222111122111122121111111221112212121212212111211212211122212122222111111111111111111111", "positions_angstrom": [[4.27, 1.146, 11.071], [0.029, 0.477, 6.34], [6.462, 3.034, 15.765], [1.404, 1.126, 10.0], [0.359, 4.674, 5.701], [9.51, 2.664, 11.079], [9.82, 3.483, 7.723], [9.11, 1.289, 11.765], [0.684, 6.24, 7.911], [7.422, 10.331, 12.881], [0.181, 1.954, 5.689], [3.672, 9.9, 7.993], [10.207, 7.533, 10.204], [10.15, 7.222, 5.712], [4.454, 3.84, 9.659], [7.643, 7.976, 5.79], [10.318, 6.188, 9.278], [6.54, 6.491, 7.588], [8.519, 3.264, 5.42], [4.931, 10.419, 10.226], [1.372, 8.268, 12.233], [5.299, 6.483, 8.6], [2.772, 0.63, 7.391], [4.049, 8.522, 12.536], [8.55, 10.28, 11.687], [7.267, 3.893, 7.643], [9.726, 9.904, 8.861], [2.023, 5.056, 11.161], [4.418, 3.445, 8.092], [9.18, 8.419, 6.217], [9.658, 9.838, 5.541], [4.358, 3.107, 6.521], [4.987, 6.878, 5.509], [2.139, 1.494, 8.619], [10.33, 4.921, 13.029], [1.559, 10.446, 6.549], [3.55, 9.976, 14.902], [0.732, 6.16, 6.281], [6.57, 6.749, 6.0], [5.241, 7.985, 9.223], [3.713, 6.039, 6.172], [9.44, 8.628, 7.836], [3.912, 6.239, 7.776], [4.947, 2.526, 10.521], [4.222, 9.237, 9.364], [2.944, 6.38, 11.396], [8.556, 4.02, 8.597], [9.779, 0.637, 7.785], [4.593, 0.905, 12.658], [5.595, 7.308, 14.971], [2.232, 6.563, 5.779], [0.477, 2.366, 10.446], [5.332, 5.243, 9.693], [9.467, 9.059, 12.231], [8.456, 3.117, 9.923], [10.364, 7.814, 11.826], [7.074, 5.351, 5.35], [8.817, 5.601, 8.92], [9.488, 3.848, 12.166], [9.993, 3.36, 6.112], [0.703, 5.225, 10.239], [2.646, 1.021, 11.043], [3.708, 4.437, 5.824], [0.587, 10.218, 9.757], [3.584, 1.677, 6.432], [4.404, 2.748, 19.67], [7.146, 3.866, 6.018], [3.01, 4.066, 10.368], [2.934, 8.684, 10.168], [8.52, 9.994, 10.017], [2.818, 7.975, 11.61], [5.812, 2.971, 5.788], [7.504, 9.603, 15.82], [0.761, 6.612, 23.598], [7.764, 6.611, 23.591], [4.264, 10.492, 22.12], [6.013, 2.657, 23.221], [7.763, 10.494, 22.122], [6.013, 4.128, 21.828], [9.516, 6.656, 21.635], [9.512, 2.656, 23.227], [3.877, 5.204, 16.17], [4.297, 9.452, 18.229], [0.925, 2.749, 19.701], [0.562, 9.66, 17.951], [6.014, 6.655, 21.635], [9.514, 4.128, 21.836], [4.288, 4.244, 18.274], [8.296, 6.862, 15.501], [4.296, 5.472, 20.003], [7.787, 9.584, 18.203], [7.764, 5.242, 22.118], [7.759, 3.804, 23.648], [0.705, 5.608, 19.923], [0.764, 5.244, 22.123], [7.718, 4.242, 18.244], [5.935, 0.18, 18.021], [4.292, 8.007, 19.6], [0.902, 4.067, 18.011], [2.546, 1.576, 19.465], [7.513, 2.757, 19.598], [9.432, 0.458, 17.959], [2.51, 1.408, 21.638], [2.512, 9.38, 21.837], [9.578, 1.718, 19.567], [0.72, 0.281, 19.923], [2.581, 0.049, 18.057], [0.761, 10.494, 22.123], [6.015, 1.405, 21.637], [6.096, 6.876, 19.487], [2.51, 6.659, 21.639], [0.468, 3.107, 16.402], [4.263, 5.243, 22.119], [3.121, 8.025, 17.177], [4.265, 6.609, 23.593], [9.128, 5.718, 17.768], [9.512, 9.379, 21.831], [4.264, 3.802, 23.646], [4.261, 0.176, 19.992], [6.014, 9.377, 21.831], [5.978, 1.502, 19.554], [7.76, 0.242, 19.963], [7.808, 5.53, 19.967], [0.763, 1.362, 23.598], [9.521, 3.38, 18.471], [9.52, 6.917, 19.396], [2.513, 2.656, 23.223], [6.242, 8.142, 17.626], [7.762, 9.053, 23.648], [0.76, 9.054, 23.649], [9.872, 4.659, 14.576], [2.614, 5.538, 18.141], [2.488, 6.867, 19.621], [2.512, 7.907, 23.225], [4.264, 9.051, 23.647], [0.763, 3.805, 23.651], [0.976, 9.264, 16.092], [7.763, 1.362, 23.597], [0.966, 8.086, 19.269], [4.262, 1.36, 23.592], [2.513, 4.129, 21.834], [9.513, 1.408, 21.641], [6.014, 7.905, 23.221], [9.512, 7.906, 23.221], [6.02, 5.462, 18.076], [5.884, 4.252, 14.824], [9.182, 1.45, 14.719], [9.42, 8.388, 17.916], [4.945, 9.82, 13.66], [7.007, 7.885, 15.916], [2.681, 2.997, 17.93], [9.984, 6.464, 12.643], [0.814, 5.934, 16.532], [9.577, 2.948, 15.412], [2.78, 7.099, 14.848], [2.504, 8.722, 15.553], [2.506, 6.365, 16.494], [6.439, 1.602, 15.046], [5.825, 3.05, 17.317], [8.006, 3.517, 16.203], [7.784, 0.458, 14.635], [4.616, 5.755, 14.511], [7.743, 8.075, 19.7], [9.642, 5.976, 16.007], [1.42, 4.648, 12.632]]}, "structure_after_r2SCAN": {"cell_angstrom": [10.5, 10.5, 29.0], "elements": "Si Si Si Si O Si O O O O O O O O Si O Si O O O O Si Si O Si O Si Si O Si O Si O O Si O O Si Si O Si O O O Si O Si O O O O O O O O Si O O O Si O O O O O O Si O O O Si O O O O Hf Hf Hf O O Hf O Hf O Hf O O Hf O O Hf Hf O O Hf Hf O O Hf Hf O O O O Hf O O Hf O Hf O O Hf O O O O O O O Hf O O O O Hf Hf O O O O O Hf Hf O O O O O O O O Hf Hf O O O O Te Al O O O Al O Al Al O O O Al Te O Al O", "tags": "101101010100101010011001100100000010100100011100110111110010110101011110122222222111122111122121111111221112212121212212111211212211122212122222111111111111111111111", "positions_angstrom": [[4.262, 1.134, 11.082], [0.029, 0.477, 6.34], [6.503, 2.838, 15.486], [1.405, 1.118, 9.996], [0.359, 4.674, 5.701], [9.489, 2.609, 11.004], [9.82, 3.483, 7.723], [9.11, 1.218, 11.654], [0.684, 6.24, 7.911], [7.37, 10.244, 12.704], [0.181, 1.954, 5.689], [3.672, 9.9, 7.993], [10.25, 7.528, 10.179], [10.15, 7.222, 5.712], [4.467, 3.829, 9.654], [7.643, 7.976, 5.79], [10.321, 6.178, 9.269], [6.54, 6.491, 7.588], [8.519, 3.264, 5.42], [4.914, 10.412, 10.226], [1.387, 8.283, 12.217], [5.299, 6.483, 8.6], [2.772, 0.63, 7.391], [4.07, 8.525, 12.43], [8.544, 10.214, 11.59], [7.267, 3.893, 7.643], [9.726, 9.904, 8.861], [2.017, 5.024, 11.1], [4.418, 3.445, 8.092], [9.18, 8.419, 6.217], [9.658, 9.838, 5.541], [4.358, 3.107, 6.521], [4.987, 6.878, 5.509], [2.139, 1.494, 8.619], [10.347, 4.849, 12.913], [1.559, 10.446, 6.549], [3.693, 9.813, 14.905], [0.732, 6.16, 6.281], [6.57, 6.749, 6.0], [5.244, 7.984, 9.224], [3.713, 6.039, 6.172], [9.44, 8.628, 7.836], [3.912, 6.239, 7.776], [4.94, 2.523, 10.538], [4.213, 9.229, 9.361], [2.908, 6.362, 11.338], [8.556, 4.02, 8.597], [9.779, 0.637, 7.785], [4.564, 0.865, 12.665], [5.699, 7.057, 14.658], [2.232, 6.563, 5.779], [0.47, 2.362, 10.395], [5.346, 5.235, 9.69], [9.466, 9.021, 12.184], [8.414, 3.064, 9.873], [10.396, 7.793, 11.804], [7.074, 5.351, 5.35], [8.817, 5.601, 8.92], [9.462, 3.815, 12.055], [9.993, 3.36, 6.112], [0.684, 5.178, 10.199], [2.636, 1.011, 11.044], [3.708, 4.437, 5.824], [0.57, 10.218, 9.766], [3.584, 1.677, 6.432], [4.466, 2.551, 19.348], [7.146, 3.866, 6.018], [3.005, 4.049, 10.308], [2.907, 8.657, 10.115], [8.486, 9.927, 9.948], [2.815, 7.957, 11.567], [5.812, 2.971, 5.788], [7.571, 9.423, 15.556], [0.831, 6.403, 23.231], [7.834, 6.403, 23.224], [4.334, 10.284, 21.753], [6.083, 2.449, 22.854], [7.834, 10.286, 21.755], [6.083, 3.919, 21.461], [9.586, 6.448, 21.268], [9.583, 2.448, 22.86], [3.922, 4.976, 15.798], [4.363, 9.266, 17.868], [1.0, 2.54, 19.363], [0.619, 9.468, 17.631], [6.085, 6.447, 21.268], [9.584, 3.919, 21.47], [4.352, 4.039, 17.95], [8.415, 6.771, 15.164], [4.365, 5.284, 19.644], [7.856, 9.391, 17.866], [7.834, 5.034, 21.75], [7.83, 3.596, 23.281], [0.777, 5.403, 19.549], [0.834, 5.036, 21.756], [7.789, 4.061, 17.947], [6.001, -0.016, 17.664], [4.361, 7.824, 19.247], [0.991, 3.874, 17.71], [2.622, 1.374, 19.113], [7.577, 2.553, 19.256], [9.492, 0.276, 17.605], [2.58, 1.2, 21.271], [2.582, 9.172, 21.47], [9.635, 1.527, 19.217], [0.781, 0.085, 19.557], [2.641, -0.155, 17.714], [0.832, 10.286, 21.756], [6.085, 1.196, 21.27], [6.148, 6.682, 19.135], [2.58, 6.45, 21.272], [0.541, 2.907, 16.113], [4.334, 5.035, 21.752], [3.113, 7.796, 16.907], [4.335, 6.401, 23.226], [9.16, 5.557, 17.45], [9.582, 9.171, 21.464], [4.334, 3.594, 23.279], [4.337, -0.025, 19.619], [6.084, 9.168, 21.464], [6.04, 1.306, 19.196], [7.827, 0.05, 19.601], [7.865, 5.338, 19.624], [0.833, 1.154, 23.231], [9.596, 3.229, 18.185], [9.591, 6.738, 19.072], [2.583, 2.448, 22.856], [6.285, 7.94, 17.28], [7.832, 8.845, 23.281], [0.83, 8.846, 23.282], [9.881, 4.523, 14.428], [2.694, 5.323, 17.796], [2.562, 6.69, 19.247], [2.582, 7.698, 22.858], [4.334, 8.843, 23.28], [0.834, 3.596, 23.284], [1.0, 9.115, 15.753], [7.834, 1.153, 23.23], [1.015, 7.896, 18.971], [4.333, 1.152, 23.225], [2.584, 3.921, 21.467], [9.583, 1.199, 21.274], [6.084, 7.697, 22.854], [9.582, 7.697, 22.854], [6.082, 5.265, 17.72], [5.962, 4.04, 14.506], [9.221, 1.303, 14.441], [9.494, 8.196, 17.591], [5.01, 9.757, 13.581], [7.074, 7.696, 15.607], [2.759, 2.787, 17.593], [10.048, 6.411, 12.575], [0.878, 5.792, 16.236], [9.627, 2.778, 15.172], [2.849, 6.946, 14.54], [2.529, 8.534, 15.29], [2.575, 6.155, 16.154], [6.458, 1.39, 14.801], [5.851, 2.834, 17.012], [8.041, 3.298, 15.93], [7.841, 0.3, 14.431], [4.715, 5.535, 14.184], [7.793, 7.879, 19.35], [9.706, 5.868, 15.756], [1.431, 4.549, 12.549]]}, "run_times": ["melt and quench of 2 cells with the learned potential PET-MAD, 64 runs (165 atoms): 1,908 to 4,987 s each on 4 vCPUs (AMD EPYC, Intel Xeon).", "r²SCAN relaxation, 128 runs (165 atoms): 108 to 736 s each on 16 vCPUs (AMD EPYC, Intel Xeon).", "HSE06 single point, 4 runs (165 atoms): 373 to 729 s each on 16 vCPUs (AMD EPYC, Intel Xeon)."]}